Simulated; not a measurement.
{"formula": "BaSrTe2", "space_group": "R-3m", "property": "infrared spectrum", "method": {"name": "r²SCAN+rVV10, from the harmonic vibrations at Γ and the Born charges, with the response to a field in r²SCAN", "program": "dft", "known_error": "In our tests of r²SCAN on 200 measured infrared and Raman lines of 41 crystals, half of the frequencies were within 1.6% and nine in ten within 7%, soft ones worst, but no intensity was compared with a measurement."}, "notes": ["By symmetry, the optical modes are A1g + Eg, seen in Raman spectra alone; and 2A2u + 2Eu, seen in infrared spectra alone.", "Only a few kinds of bond are examined in naming a mode's motion, so it may also stretch others.", "The lines are at their harmonic, transverse frequencies. Stability away from Γ wasn't calculated. Intensities are areas, averaged over directions and for a mole of the formula as it's written. A relative one has the largest as 100, and is null where symmetry forbids the line. Brackets give the direction of the field that is absorbed. Only the main shares of the kinetic energy are given.", "The values leave out spin–orbit coupling.", "The remaining notes are on the crystal's structure and ground state.", "The gap in r²SCAN+rVV10 is typically 20 to 30% too narrow, by our tests.", "With spin–orbit coupling a gap in r²SCAN+rVV10 is usually too narrow, so it needn't be nearer the real one than the gap without."], "structure": {"cell": {"a": 4.836, "c": 23.716}, "sites": [["Ba", "3a", 0, 0, 0], ["Sr", "3b", 0, 0, 0.5], ["Te", "6c", 0, 0, 0.2457]], "relaxed_in": "r²SCAN+rVV10", "starting_structure": "a calculated one from the Alexandria database"}, "values": {"infrared_active_lines": 4, "strongest_line_cm-1": 112, "its_intensity_km_per_mol": 374, "total_intensity_km_per_mol": 598, "highest_polar_longitudinal_frequency_cm-1": 157, "lines": [{"frequency_cm-1": 82, "symmetry": "Eu (⊥ c)", "relative_intensity": 7, "raman_active": false, "kinetic_energy": "Ba 63%, Sr 29%", "motion": "stretches Ba–Te"}, {"frequency_cm-1": 85, "symmetry": "Eg", "relative_intensity": null, "raman_active": true, "kinetic_energy": "Te 100%"}, {"frequency_cm-1": 105, "symmetry": "A1g", "relative_intensity": null, "raman_active": true, "kinetic_energy": "Te 100%"}, {"frequency_cm-1": 106, "symmetry": "A2u (∥ c)", "relative_intensity": 47, "raman_active": false, "kinetic_energy": "Ba 49%, Te 44%", "motion": "stretches Ba–Te"}, {"frequency_cm-1": 112, "symmetry": "Eu (⊥ c)", "relative_intensity": 100, "raman_active": false, "kinetic_energy": "Sr 52%, Te 40%", "motion": "stretches Sr–Te"}, {"frequency_cm-1": 136, "symmetry": "A2u (∥ c)", "relative_intensity": 7, "raman_active": false, "kinetic_energy": "Sr 75%, Ba 22%", "motion": "stretches Sr–Te"}]}, "ground_state": {"method": "r²SCAN+rVV10", "program": "dft", "energy_above_hull_meV_per_atom": 7, "magnetic_order": "none"}, "notes_on_the_results": {"notes": ["The Born charges, as means over directions and each element's atoms, are 2.52 for Ba, 2.37 for Sr and −2.45 for Te."]}, "run_times": {"this_property": ["r²SCAN+rVV10 finite-difference Γ-point phonons with their ground state (4 atoms, 108 k-points): 13 s on 16 vCPUs (AMD EPYC).", "r²SCAN DFPT permittivity and Born charges with their ground state (4 atoms, 108 k-points, further k-points of its own for the field's response): 27 s on 4 vCPUs (AMD EPYC).", "Together these used 5.3 vCPU-minutes."]}}